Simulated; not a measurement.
{"material": "rutile TiO₂ with 2 V for Ti and 2 N for O in 8 formula units, in the lowest arrangement found, stress-free", "wanted": "its permittivity, soft modes and gap, as a capacitor's dielectric", "series": ["rutile TiO₂ with 2 M for Ti and 2 N for O in 8 formula units, in the lowest arrangement found, stress-free: M changes", "rutile TiO₂ with n times 1 V for Ti and 1 N for O, in the lowest arrangement found, stress-free: the share changes"], "method": "Plane-wave PAW DFT in VASP 6.6.1 (a patched build, r10), at 0 K and without spin, in a neutral periodic cell, Ti₆V₂O₁₄N₂. It has a cutoff of 600 eV, mostly the GW potentials, a correction for Pulay stress, and 16 k-points, moved a quarter of a step off Γ. The learned potential PET-MAD relaxed all 96 distinct arrangements of the added and missing atoms. It then searched for distortions from 222 shaken starts, and PBEsol relaxed its lowest 6 minima and went on from the lowest. The arrangements had two searches, of which the second and longer favoured symmetric ones, and replaced the first only if PBEsol put it 3 meV per formula unit lower. As the cell repeats, its added V atoms form endless rows of sites under 4.7 Å apart. Each functional relaxed the atoms and the lattice itself, and went on downhill wherever a vibration at Γ was unstable, alone or with a strain, whose stiffness was taken from the learned potential. So only distortions with this cell's period were tried. Force constants are by central differences: along all 69 directions in PBEsol, and along the soft and polar ones (11 in r²SCAN+rVV10 and 12 in the LDA) in the others, with PBEsol's between the rest. Optical permittivities and Born charges are by perturbation theory, which VASP doesn't have for meta-GGAs. So each permittivity that is labelled r²SCAN+rVV10 has that functional's structure and forces, but PBEsol's optical part and Born charges on that structure. For fields of 1 MV/cm, the atoms are relaxed at fixed strain under the field's forces on their zero-field Born charges, with the symmetry that the field leaves. Gaps are on a finer mesh through Γ. A hybrid's is for the r²SCAN+rVV10 structure, as PBEsol's gap there plus the hybrid's change from it on a coarse mesh. The dielectric-dependent hybrid is PBE0 with its share of exact exchange set to 1 over PBEsol's mean optical permittivity there.", "definitions": "Permittivities are relative and at fixed strain, for one domain with classical ions at 0 K, and have no part from moving walls, hopping defects or carriers. a, b and c are the conventional axes of the ideal rutile structure, as this cell deforms them. Where it shears them, values along a, b and c are along the three perpendicular directions that lie nearest to them. A mean is a third of the trace. A numerical range is for every force constant being 0.1 eV/Å² stiffer or softer, and a permittivity is given as over a value where a direction that carries a dipole is too flat to resolve. The permittivity between two fields is the change in electric displacement over the change in field, each applied to the relaxed cell. An axis's soft mode is the lowest transverse vibration that gives at least a tenth of the ions' permittivity along it, or else the one that gives most. Where several give about a tenth, a slight change in the forces can change which that is. A negative frequency is an imaginary one. A polar distortion is one that allows a polarisation which the ions on their ideal sites wouldn't, and may be only a dopant's off-centring. Shifts are from the nearest ideal sites, less the anions' mean shift. Their polarisation has no part from the electrons, and includes that of the atoms that move around a dopant or vacancy, which isn't ferroelectricity. Space groups hold within 0.012 Å, and coordinations are Hoppe's effective ones. A cell's framework is the bonds of the cations on Ti's sites, up to 1.3 times each one's mean length. The cell counts as its phase while it keeps most of the ideal framework's bonds, gains few others, and keeps roughly its shape, so it may be tilted, distorted, or rebuilt around a dopant.", "known_errors": ["Against measurements, where the first method is judged by marks that were set beforehand. In these checks alone, a cell with any polar distortion counts as having a 1/ε of 0, since none of the measured crystals is ferroelectric.", "1/ε of rutile, anatase, SnO₂ and GeO₂ at room temperature, in r²SCAN+rVV10, PBEsol and the LDA: 7 values are off by a mean 27%, 31% and 21%, or with signs −23%, −31% and −19% (mark 20%). That misses.", "1/ε of rutile, titanates and BaZrO₃ under 50 K, in r²SCAN+rVV10, PBEsol and the LDA: 6 values are off by a mean 32%, 49% and 31%, or with signs −27%, −49% and −2.7% (mark 20%). That misses.", "1/ε between undoped oxides or their axes, in r²SCAN+rVV10, PBEsol and the LDA: 20 changes are off by 23%, 24% and 26% of their mean size (mark 50%); the sign is right in 20, 20 and 20 of 20 (mark 80%). That passes. Scored again afterwards, with each polar cell's own permittivity: 20 changes are off by 24%, 26% and 26% of their mean size; the sign is right in 20, 19 and 20 of 20.", "1/ε with doping or alloying, in rutile, perovskites and MgO, where Al in rutile has only a sign, in r²SCAN+rVV10, PBEsol and the LDA: 7 changes are off by 132%, 122% and 136% of their mean size (mark 50%); the sign is right in 8, 5 and 7 of 10 (mark 80%). That misses. Scored again afterwards, with each polar cell's own permittivity: 7 changes are off by 62%, 72% and 63% of their mean size; the sign is right in 8, 6 and 7 of 10.", "SrTiO₃'s permittivity between ±1 MV/cm at room temperature, from a fit that is probably extrapolated, and which of two directions in rutile a field lowers more, in r²SCAN+rVV10, PBEsol and the LDA: 1 value is off by 39%, 54% and 17%, or with signs 39%, 54% and 17% (mark 30%); the sign is right in 1, 1 and 1 of 1 (mark 100%). That misses.", "Undoped oxides' soft modes at room temperature, in r²SCAN+rVV10, PBEsol and the LDA: 11 values are off by a mean 17%, 27% and 15%, or with signs −14%, −27% and −9% (mark 15%). That misses.", "Undoped oxides' lattice constants at room temperature, in r²SCAN+rVV10, PBEsol and the LDA: 12 values are off by a mean 0.2%, 0.3% and 1.2%, or with signs −0.2%, −0.3% and −1.2% (mark 0.5%). That passes.", "Undoped oxides' optical permittivity, which for the first method is PBEsol's on its structure, in r²SCAN+rVV10, PBEsol and the LDA: 7 values are off by a mean 15%, 16% and 15%, or with signs 15%, 16% and 15% (mark 10%). That misses.", "Undoped oxides' gaps, mostly optical ones, in HSE06, the dielectric-dependent hybrid, r²SCAN+rVV10, PBEsol and the LDA: 18 values are off by a mean 8%, 6%, 29%, 42% and 40%, or with signs −2.6%, 3.0%, −29%, −42% and −40% (mark 10%); 11 changes are off by 38%, 20%, 38%, 48% and 43% of their mean size (mark 50%); the sign is right in 10, 11, 10, 9 and 10 of 11 (mark 80%). That passes.", "Undoped rutile TiO₂ is much too soft here. Its permittivity in r²SCAN+rVV10 is about 270 along a and 440 along c, against a measured 90 and 167 at room temperature, and 115 and 251 at 4 K (Samara and Peercy). So it probably turns polar too readily with strain or dopants. In PBEsol even the stress-free crystal distorts, by its vibration at (½, ½, ¼), which the real one doesn't.", "A ferroelectric cell's permittivity is that of one frozen domain. So a dopant or strain that makes it more polar can lower it here, and yet raise it at room temperature, by bringing the Curie point nearer. No such permittivity has a check against measurements.", "A finer k-mesh moved a soft mode's force constant by up to 0.1 eV/Å² in rutile, anatase and SrTiO₃, which is about 3% of a permittivity of 100, and 30% of one of 1,000. Equivalent axes can differ by as much. Four cases were repeated whole on finer meshes, which moved their gaps by under 1%.", "In the first 63 repeats in Quantum ESPRESSO, with other potentials, PBEsol's 1/ε differed by a median 3%. Soft crystals differed more: KTaO₃'s permittivity was about 330 here and 2,500 there, and BaO's 109 and 75.", "A doped cell is one arrangement, and not an average over them. So the arrangement, and the cell's shape, can decide the sign of a change, and of a trend with the share.", "The learned potential slightly favours polar forms. Of the first 135 cells that were searched again from another seed, two ended lower, by 1 and 4 meV per formula unit. "], "doubts": ["Some of these results are doubtful; see the notes after them."], "static_permittivity_along_a_b_c": {"r²SCAN+rVV10": [74.4, 82.7, 106], "PBEsol": [71.2, 76.7, 79.2], "LDA": [70.0, 75.4, 92.9]}, "mean_static_permittivity": {"r²SCAN+rVV10": 87.8, "PBEsol": 75.7, "LDA": 79.5}, "principal_static_permittivities": {"r²SCAN+rVV10": [72.0, 82.7, 109], "PBEsol": [67.3, 74.2, 85.6], "LDA": [66.8, 75.6, 96.0]}, "optical_permittivity_along_a_b_c": {"PBEsol on the r²SCAN+rVV10 structure": [7.89, 8.04, 9.15], "PBEsol": [7.87, 8.01, 8.91], "LDA": [8.16, 8.3, 9.34]}, "along c (the most polarisable axis in PBEsol)": {"static_permittivity's_numerical_range": {"r²SCAN+rVV10": [102, 110], "PBEsol": [76.7, 82.0], "LDA": [90.1, 96.1]}, "permittivity_between_fields_of_±1_MV_per_cm": {"r²SCAN+rVV10": 113, "PBEsol": 83.8, "LDA": 97.5}, "polarisation_gained_in_each_field_uC_per_cm2": {"r²SCAN+rVV10": [7.91, 11.87], "PBEsol": [6.07, 8.6], "LDA": [7.1, 9.98]}, "energy_stored_in_each_field_J_per_cm3": {"r²SCAN+rVV10": [3.76, 6.41], "PBEsol": [2.9, 4.61], "LDA": [3.39, 5.33]}}, "soft_mode_along_a_b_c_per_cm": {"r²SCAN+rVV10": [80, 90, 80], "PBEsol": [77, 197, 77], "LDA": [82, 202, 82]}, "its_share_of_the_ions'_permittivity": {"r²SCAN+rVV10": [0.15, 0.12, 0.12], "PBEsol": [0.11, 0.4, 0.11], "LDA": [0.11, 0.43, 0.12]}, "the_cell's_lowest_and_highest_optical_vibration_per_cm": {"PBEsol": [77, 978]}, "gap_eV": {"r²SCAN+rVV10": 1.64, "PBEsol": 1.38, "LDA": 1.31, "HSE06": 2.78, "dielectric-dependent hybrid": 2.38}, "dielectric-dependent_hybrid's_share_of_exact_exchange": 0.12, "space_group": {"r²SCAN+rVV10": "P1, whose arrangement is itself polar", "PBEsol": "P1, whose arrangement is itself polar", "LDA": "P1, whose arrangement is itself polar"}, "a_b_c_A": {"r²SCAN+rVV10": [4.604, 4.595, 2.938], "PBEsol": [4.611, 4.602, 2.93], "LDA": [4.568, 4.559, 2.904]}, "angles_deg": {"r²SCAN+rVV10": [90.4, 90.1, 89.9], "PBEsol": [90.4, 90.1, 89.9], "LDA": [90.3, 90.1, 89.9]}, "volume_per_formula_unit_A3": {"r²SCAN+rVV10": 31.08, "PBEsol": 31.08, "LDA": 30.24}, "mean_polar_shift_of_Ti_along_a_b_c_A": {"r²SCAN+rVV10": [-0.02, 0.006, 0.137], "PBEsol": [-0.014, 0.003, 0.158], "LDA": [-0.013, 0.002, 0.134]}, "polarisation_of_the_ions'_shifts_by_formal_charges_uC_per_cm2": {"r²SCAN+rVV10": 36.0, "PBEsol": 40.1, "LDA": 35.9}, "what_explains_them_in_r²SCAN+rVV10": {"by_element": {"V": {"mean_bond_A": 1.828, "shortest_bond_A": 1.65, "coordination": 4.4, "largest_shift_A": 0.26, "mean_PBEsol_born_charge_along_a_b_c_e": [5.46, 5.57, 6.24]}, "Ti": {"mean_bond_A": 1.942, "shortest_bond_A": 1.825, "coordination": 5.6, "largest_shift_A": 0.18, "mean_PBEsol_born_charge_along_a_b_c_e": [6.01, 6.09, 7.14]}, "O": {"largest_shift_A": 0.1, "mean_PBEsol_born_charge_along_a_b_c_e": [-3.02, -3.04, -3.49]}, "N": {"largest_shift_A": 0.11, "mean_PBEsol_born_charge_along_a_b_c_e": [-2.34, -2.54, -3.23]}}, "framework's_bonds": {"ideal": 48, "lost": 0, "new": 0}, "valence_edge": {"over_the_mean_potential_at_the_oxygen_cores_eV": 123.01, "elements'_shares": {"O": 0.68, "N": 0.17, "V": 0.11}}, "conduction_edge": {"over_the_mean_potential_at_the_oxygen_cores_eV": 124.65, "elements'_shares": {"V": 0.7, "Ti": 0.2, "O": 0.09}}}, "changes": {"from": "rutile TiO₂, stress-free", "1000 over the mean static permittivity": {"r²SCAN+rVV10": 8.3, "PBEsol": 11.1, "LDA": 8.5, "methods_agree_on_the_sign": "yes"}, "the permittivity between fields of ±1 MV/cm along the most polarisable axis": {"r²SCAN+rVV10": -191.0, "PBEsol": -331.2, "LDA": -174.5, "methods_agree_on_the_sign": "yes"}, "the gap, in eV": {"r²SCAN+rVV10": -0.57, "PBEsol": -0.49, "LDA": -0.53, "HSE06": -0.62, "dielectric-dependent hybrid": -0.62, "methods_agree_on_the_sign": "yes"}}, "r²SCAN+rVV10_structure": {"cell_A": [[4.608, 4.598, -0.017], [4.6, -4.591, 0.011], [-4.6, 0.014, -5.874]], "fractional_positions": {"V": "0.3395 0.8715 0.7263; 0.4923 0.5074 0.9722", "Ti": "0.1235 0.6090 0.2351; 0.8719 0.3656 0.7371; 0.2492 0.2317 0.4864; 0.6219 0.1239 0.2344; 0.9854 0.9919 0.9857; 0.7278 0.7390 0.4839", "O": "0.3857 0.1913 0.7639; 0.4461 0.7613 0.5156; 0.1370 0.3245 0.2603; 0.1337 0.9258 0.2519; 0.2026 0.4978 0.0031; 0.8729 0.0733 0.7547; 0.8729 0.6774 0.7534; 0.5583 0.2466 0.5056; 0.9523 0.2458 0.5043; 0.6284 0.4300 0.2646; 0.3058 0.0027 0.9931; 0.7127 0.0116 0.0153; 0.6172 0.8129 0.2436; 0.8082 0.5029 0.0104", "N": "0.3910 0.5906 0.7755; 0.0637 0.7655 0.5238"}}, "notes_on_the_results": {"doubts": ["In r²SCAN+rVV10, PBEsol and the LDA the cell is polar, so its permittivity may be a frozen ferroelectric's, and far from that at room temperature."]}, "run_times": ["a search with the learned potential PET-MAD, 3 runs (24 atoms): 118 to 184 s each on 16 vCPUs (AMD EPYC, Intel Xeon).", "a search with the learned potential PET-MAD, 3 runs (24 atoms): 119 to 192 s each on 32 vCPUs (AMD EPYC, Intel Xeon).", "PBEsol relaxation in VASP, 18 runs (24 atoms): 115 to 532 s each on 16 vCPUs (AMD EPYC, Intel Xeon).", "PBEsol forces on displaced atoms in VASP, 15 runs (24 atoms): 700 to 1,588 s each on 16 vCPUs (AMD EPYC, Intel Xeon).", "r²SCAN+rVV10 relaxation in VASP, 4 runs (24 atoms): 534 to 1,317 s each on 16 vCPUs (AMD EPYC, Intel Xeon).", "PBEsol permittivity and Born charges by perturbation theory in VASP, 3 runs (24 atoms): 835 to 1,293 s each on 16 vCPUs (AMD EPYC, Intel Xeon).", "r²SCAN+rVV10 forces on displaced atoms in VASP, 8 runs (24 atoms): 857 to 1,388 s each on 16 vCPUs (AMD EPYC, Intel Xeon).", "r²SCAN+rVV10 relaxation under constant forces in VASP, 3 runs (24 atoms): 906 to 2,171 s each on 16 vCPUs (AMD EPYC).", "r²SCAN+rVV10 levels on a fine mesh in VASP (24 atoms): 822 s on 16 vCPUs (AMD EPYC).", "PBEsol relaxation under constant forces in VASP, 2 runs (24 atoms): 435 to 545 s each on 16 vCPUs (AMD EPYC).", "PBEsol levels on a fine mesh in VASP, 4 runs (24 atoms): 282 to 433 s each on 16 vCPUs (AMD EPYC).", "LDA relaxation in VASP, 3 runs (24 atoms): 122 to 500 s each on 16 vCPUs (AMD EPYC).", "LDA forces on displaced atoms in VASP, 6 runs (24 atoms): 112 to 921 s each on 16 vCPUs (AMD EPYC, Intel Xeon).", "LDA permittivity and Born charges by perturbation theory in VASP (24 atoms): 1,182 s on 16 vCPUs (AMD EPYC).", "LDA relaxation under constant forces in VASP, 2 runs (24 atoms): 367 to 463 s each on 16 vCPUs (AMD EPYC).", "LDA levels on a fine mesh in VASP (24 atoms): 330 s on 16 vCPUs (AMD EPYC).", "HSE06 single point in VASP, 3 runs (24 atoms): 654 to 808 s each on 32 vCPUs (AMD EPYC).", "dielectric-dependent hybrid single point in VASP (24 atoms): 410 s on 32 vCPUs (AMD EPYC)."]}